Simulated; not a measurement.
{"formula": "Ba3ScIn4", "space_group": "P4/mmm", "property": "electric field gradients and quadrupole couplings", "method": {"name": "r²SCAN", "program": "dft", "known_error": "In our tests on 74 crystals, 83 quadrupole couplings of various elements lay typically 10% from the measured ones, and within 25% four times in five, though small ones can be far off."}, "notes": ["The gradients are for atoms at rest. Vzz is the tensor's principal value of largest size. A coupling is the size of eQVzz/h, for the isotope's tabulated quadrupole moment Q (Stone, IAEA, INDC(NDS)-0833, 2021). A site's number counts its element's sites in the structure's order.", "Spin–orbit coupling is left out, which can move the gradients at and beside In. In our tests it moved some heavy elements' by next to nothing, and Bi's in Bi₂Se₃ by over half."], "caution": "Some of these results are doubtful; see the notes after them.", "values": {"sites": {"Ba1": {"Vzz_1e21_V_per_m2": -7.86, "asymmetry": 0.0, "isotope": "137Ba", "quadrupole_coupling_size_MHz": 44.9, "highest_NQR_line_MHz": 22.4}, "Ba2": {"Vzz_1e21_V_per_m2": -9.08, "asymmetry": 0.0, "isotope": "137Ba", "quadrupole_coupling_size_MHz": 51.8, "highest_NQR_line_MHz": 25.9}, "Sc": {"Vzz_1e21_V_per_m2": 2.3, "asymmetry": 0.0, "isotope": "45Sc", "quadrupole_coupling_size_MHz": 12.2, "highest_NQR_line_MHz": 2.62}, "In1": {"Vzz_1e21_V_per_m2": -14.3, "asymmetry": 0.0, "Vzz_axis": "along c", "isotope": "115In", "quadrupole_coupling_size_MHz": 267, "highest_NQR_line_MHz": 44.5}, "In2": {"Vzz_1e21_V_per_m2": -2.61, "asymmetry": 0.0, "Vzz_axis": "along c (towards a neighbouring In)", "isotope": "115In", "quadrupole_coupling_size_MHz": 48.8, "highest_NQR_line_MHz": 8.13}}}, "structure": {"cell": {"a": 3.863, "c": 17.906}, "sites": [["Ba", "1a", 0, 0, 0], ["Ba", "2g", 0, 0, 0.2746], ["Sc", "1b", 0, 0, 0.5], ["In", "2h", 0.5, 0.5, 0.138], ["In", "2h", 0.5, 0.5, 0.4135]], "relaxed_in": "r²SCAN", "starting_structure": "a guess, made by putting other elements into a known structure and scaling its cell"}, "ground_state": {"method": "r²SCAN", "program": "dft", "energy_above_hull_meV_per_atom": 84, "magnetic_order": "none"}, "notes_on_the_results": {"notes": ["By Löwdin's projections, In1's p orbital along the axis of Vzz holds 0.80 electrons, and the two across it 0.60 each on average; In2's p orbital along the axis of Vzz holds 0.75 electrons, and the two across it 0.78 each on average. These counts move charge from anions to cations, so they compare only between sites with like neighbours, and to about 0.03 electron. In our tests an imbalance of under 0.2 electron followed the gradient poorly.", "At Ba1, Ba2 and Sc, a coarser mesh of k-points may change the gradient by up to a quarter, or by 0.04 × 10²¹ V/m² where it is small."]}, "run_times": {"this_property": ["r²SCAN single point with electric field gradients (8 atoms, 1,452 k-points): 12 s on 16 vCPUs (AMD EPYC).", "r²SCAN single point with electric field gradients (8 atoms, 864 k-points): 31 s on 4 vCPUs (AMD EPYC).", "r²SCAN single point (8 atoms, 324 k-points): 19 s on 4 vCPUs (AMD EPYC).", "Together these used 6.5 vCPU-minutes."]}}